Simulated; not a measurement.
{"formula": "Cu8ZnAl2", "space_group": "P-1", "property": "optical response and colour of a metal", "method": {"name": "r²SCAN", "program": "dft", "known_error": "In our tests on 21 metals, its reflectance near 633 nm missed the measured one by 4 percentage points in the median, but by 19 to 28 in copper, TiN and AuAl₂, and in an earlier test by 38 in VN."}, "notes": ["The spectrum is that of independent particles, without local fields or spin–orbit coupling. The free electrons' damping isn't calculated, but taken as 0.1 eV. The transitions between bands are smeared by 0.1 eV, and their lifetimes, which would smooth peaks and dips, are left out.", "A reflectance is a flat surface's at normal incidence, and the colour is that of its mirror reflection in daylight. They and ε are means over polarisations. The film is free-standing and has that mean ε, and the sunlight is AM1.5G. The sphere is far smaller than the wavelength, and a value for a range is a mean over photon energy. The dip is the lowest clear local minimum from 390 to 750 nm, and its place is only rough.", "r²SCAN puts the filled d bands of Cu too high, so any transitions from them begin too low, in a true metal by some tenths of an eV.", "The lowest plasmon is taken as the first energy at which ε₁ rises through zero with an ε₂ under 2, or under 5 if that zero is sharp. The strongest peak of energy loss can lie far higher. Over 8 eV ε₁ often grazes zero, so the plasmon can be many eV wide, and another zero could have counted. Its energy hasn't been tested against measurement."], "values": {"unscreened_plasma_energy_of_free_electrons_eV": 8.48, "least_unscreened_plasma_energy_over_polarisations_eV": 8.31, "polarisation_of_plasmon_and_onset": "none, as they are those of the mean ε", "lowest_plasmon_eV": 13.54, "interband_onset_eV": null, "reflectance_percent": {"450 nm": 49, "550 nm": 54, "633 nm": 89, "650 nm": 90}, "permittivity_at_633_nm": {"ε1": -13, "ε2": 3.0}, "dip_in_reflectance": {"wavelength_nm": 520, "reflectance_percent": 41}, "interband_ε2": {"0.5 eV": 55, "0.75 eV": 14, "1 eV": 6.3, "1.25 eV": 3.9, "1.5 eV": 2.9, "2 eV": 2.1, "3 eV": 12, "5 eV": 6.5}, "plasmonic_quality_−ε1/ε2_at_633_nm": 4.3, "colour_CIELAB": {"L*": 83, "a*": 23, "b*": 12, "C*": 26}, "sunlight_absorbed_by_an_opaque_piece_percent": 20, "daylight_through_a_10_nm_film_percent": 55, "width_of_hyperbolic_range_eV": 0.0, "absorption_of_a_small_sphere_in_water_um2_per_um3": {"400 to 700 nm": 25, "700 to 1350 nm": 0.86}, "mean_interband_ε2_from_800_to_2500_nm": 11}, "structure": {"cell": {"a": 4.426, "b": 4.474, "c": 6.837, "alpha": 84.07, "beta": 91.66, "gamma": 81.37}, "sites": [["Cu", "2i", 0.0874, 0.4526, 0.1828], ["Cu", "2i", 0.1766, 0.9065, 0.3637], ["Cu", "2i", 0.2713, 0.3647, 0.545], ["Cu", "2i", 0.4562, 0.2732, 0.908], ["Zn", "1a", 0, 0, 0], ["Al", "2i", 0.3733, 0.8145, 0.7221]], "relaxed_in": "r²SCAN", "starting_structure": "a calculated one from the Alexandria database"}, "ground_state": {"method": "r²SCAN", "program": "dft", "energy_above_hull_meV_per_atom": 18, "magnetic_order": "none"}, "notes_on_the_results": {"notes": ["The free electrons' plasma energy is 8.48 eV (8.6 at 48° from a, 8.5 at 26° from b and 8.3 at 39° from c). With the transitions between bands, the lowest plasmon lies at 13.54 eV, where the mean ε₁ rises through zero and ε₂, with the free electrons' part, is 1.4.", "Up to 8 eV, the mean ε₂ of the transitions between bands has a local peak of 12 at 2.9 eV. It is already over 1 at 0.3 eV, the lowest energy that is looked at, so no onset is given. A clear window, in which it stays under 1 just above the plasmon, is looked for only where the plasmon lies under 5 eV.", "At 633 nm, depending on the polarisation, the reflectance runs from 86 to 91%, a contrast of 4 points by the unrounded values.", "Between 0.5 and 5 eV, a small sphere of it in water absorbs with its most prominent peak at 2.24 eV, where its cross-section for each volume is 54 μm² per μm³ and ε is −4.6 + 3.4i for the polarisation that absorbs most. By 5 eV that cross-section has risen further, to 74. The sphere's plasmon needs ε₁ near −3.5 and a small ε₂."]}, "run_times": {"this_property": ["r²SCAN single point with independent-particle optics (11 atoms, 480 k-points, 240-point k-mesh for the optics, 132 bands, k·p interpolation between the k-points): 1.9 min on 16 vCPUs (AMD EPYC)."]}}